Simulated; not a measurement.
{"formula": "Nb3TeI7", "space_group": "P3m1", "property": "point defect", "of": {"defect": "Te vacancy"}, "method": {"name": "HSE06 supercell at one k-point, with the atoms held where r²SCAN+rVV10 left them after a search in PBEsol, and corrected for its size", "program": "VASP 6.6.1, with our DFT code for the band gap and the permittivities, and pydefect 0.10.1 for the correction", "known_error": "Seven anion vacancies' levels were 0.5 eV from measured ones on average."}, "notes": ["Charges from +2 to −2 were calculated, in a supercell of 55 atoms whose images lie 10.3 Å apart. There, at one mean-value k-point, away from Γ, VASP relaxed eleven defect structures with PBEsol, and then, with r²SCAN+rVV10, the best at each charge that the defect held. A relaxation stops, often at its first step in the second functional, once it is predicted to gain under 4 meV more in the first or 8 meV in the second, and that gain is counted. One that runs out of steps may have up to 50 meV left. The size correction (after Kumagai and Oba) uses a static permittivity of 7.4 to 11.0 by axis."], "caution": "The crystal's structure or ground state is in some doubt; see the notes after the results.", "structure": {"cell": {"a": 7.67, "c": 6.949}, "sites": [["Nb", "3d", 0.132, 0.868, 0], ["Te", "1a", 0, 0, 0.2971], ["I", "1b", "1/3", "2/3", 0.7865], ["I", "3d", 0.5012, 0.4988, 0.2229], ["I", "3d", 0.8309, 0.1691, 0.7363]], "relaxed_in": "r²SCAN+rVV10", "starting_structure": "a calculated one from the Materials Project"}, "values": {"host_band_gap_eV": 1.17, "stable_charges": [1, 0], "transition_levels": [{"charges": "+1/0", "above_valence_band_eV": 0.31, "below_conduction_band_eV": 0.86}]}, "ground_state": {"method": "r²SCAN+rVV10", "program": "our DFT code", "energy_above_hull_meV_per_atom": 0, "magnetic_order": "none"}, "notes_on_the_results": {"notes": ["VASP then ran HSE06 on three of the defect's structures and on the perfect cell, with the atoms held. Those are the states that were stable in r²SCAN or might become so, and the hybrid hasn't tested any other charge. The valence-band top is the perfect cell's highest level, moved by r²SCAN's step from its k-point to the true top, and the gap of 1.2 eV is HSE06's by our DFT code. These values leave out spin–orbit coupling, which narrows the ground state's gap by 0.07 eV.", "As the Fermi level rises through the gap, the defect's charge goes from +1 to 0. (+1/0) lies 0.31 eV above the valence-band top and 0.86 eV below the conduction-band bottom. No negative state was found to be stable in the gap (though the crossing (0/−1) lies only 0.03 eV inside the conduction band).", "Counting from the valence-band top, the study from r²SCAN+rVV10's energies, in the same gap, has (+1/0) at 0.36 eV; (0/−1) at 1.07 eV.", "At a charge of 0, its 3 nearest Nb (at first 2.71 Å away) move about 0.05 Å inwards. At a charge of +1, with one unpaired electron and 79% of the atoms' spin on three Nb, its 3 nearest Nb (at first 2.71 Å away) move by under 0.05 Å on average.", "The remaining notes are on the crystal's structure and ground state.", "At its size, the gap in r²SCAN+rVV10 is typically 20 to 40% too narrow, by our tests, and can be under half the real one."]}, "run_times": {"this_property": ["Our DFT code, r²SCAN single point, 2 runs (11 atoms): 13 s (36 k-points) and 23 s (150 k-points) on 4 vCPUs (AMD EPYC).", "Our DFT code, r²SCAN single point with band energies (11 atoms, 80 k-points, bands at 51 k-points): 15 s on 16 vCPUs (AMD EPYC).", "Our DFT code, r²SCAN single point with band energies (11 atoms, 80 k-points, bands at 10 k-points): 17 s on 4 vCPUs (AMD EPYC).", "Our DFT code, HSE06 single point (11 atoms, 48 k-points): 76 s on 16 vCPUs (Intel Xeon).", "Our DFT code, r²SCAN single point with band energies (11 atoms, 80 k-points, bands at 4 k-points): 14 s on 4 vCPUs (Intel Xeon).", "Our DFT code, r²SCAN DFPT Γ-point phonons, permittivity and Born charges with their ground state (11 atoms, 150 k-points, further k-points of its own for the field's response): 2.4 min on 16 vCPUs (Intel Xeon).", "pydefect, finite-size charge corrections, 13 runs: 2 s each on 4 vCPUs, summing to 26 s.", "Its runs, timed or not, include those on the perfect crystal, and the semilocal search for the defect's structures."]}}